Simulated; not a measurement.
{"formula": "KSi2O4(OH)", "space_group": "C2/m", "property": "relaxed structure and formation energy", "method": {"name": "r²SCAN", "program": "dft", "known_error": "On oxides and halides in our tests, it missed measured formation enthalpies by 0.07 eV per atom and volumes by 1% on average. Its competing phases and elements may have used any of our builds. Put on one zero, their energies agreed within 0.13 meV per atom in nine of ten, but about one magnetic run in fifty ended in another state."}, "notes": ["A learned potential took the relaxation's first steps, and DFT finished it. No distortion of lower symmetry was looked for, except any that an order of spins or orbitals brings, so the crystal may be unstable against one.", "The hull is built from a list of measured and predicted phases of these elements, in the same method. Most of those were relaxed by a learned potential and then loosely by DFT, which in a few left the potential's cell as it was.", "A label such as K1 counts that element's sites, in the structure's order.", "The gap in r²SCAN is typically 20 to 30% too narrow, by our tests."], "structure": {"cell": {"a": 14.503, "b": 8.386, "c": 9.708, "beta": 123.23}, "sites": [["K", "2a", 0, 0, 0], ["K", "2c", 0, 0, 0.5], ["K", "4i", 0.3141, 0, 0.4779], ["H", "8j", 0.0856, 0.2323, 0.3026], ["Si", "8j", 0.0938, 0.3142, 0.7904], ["Si", "8j", 0.1947, 0.3152, 0.1739], ["O", "4i", 0.3179, 0, 0.7865], ["O", "4i", 0.3854, 0, 0.2354], ["O", "8j", 0.03, 0.2581, 0.3423], ["O", "8j", 0.1216, 0.2869, 0.9746], ["O", "8j", 0.1576, 0.1969, 0.2608], ["O", "8j", 0.1752, 0.2073, 0.7617]], "relaxed_in": "r²SCAN", "before_relaxation": {"source": "a calculated one from the Materials Project", "space_group": "C2/m", "cell": {"a": 14.791, "b": 8.474, "c": 9.894, "beta": 122.95}, "sites": [["K", "2a", 0, 0, 0], ["K", "2c", 0, 0, 0.5], ["K", "4i", 0.3198, 0, 0.4808], ["H", "8j", 0.0845, 0.2318, 0.2988], ["Si", "8j", 0.0948, 0.3127, 0.7975], ["Si", "8j", 0.1977, 0.3136, 0.1763], ["O", "4i", 0.313, 0, 0.7891], ["O", "4i", 0.3892, 0, 0.2288], ["O", "8j", 0.0266, 0.2534, 0.3332], ["O", "8j", 0.1243, 0.2806, 0.98], ["O", "8j", 0.1612, 0.1999, 0.2666], ["O", "8j", 0.1745, 0.2117, 0.7628]]}}, "values": {"formation_energy_eV_per_atom": -2.578, "energy_above_hull_meV_per_atom": 0, "cohesive_energy_eV_per_atom": 5.55, "band_gap_eV": 5.5, "gap_is_direct": false, "least_direct_gap_eV": 5.57, "density_g_per_cm3": 2.37, "volume_Å3_per_atom": 13.72, "magnetic_order": "none", "dimensions_of_bonding": 3, "is_polar": false, "nearest_neighbours_Å": {"H–O": 1.09, "Si–O": 1.58, "K–O": 2.66}, "neighbours": {"K1": "8 O (4 at 2.83 and 4 at 3.07 Å)", "K2": "8 O (4 at 2.82 and 4 at 2.98 Å)", "K3": "6 O at 2.66 to 3.05 Å [KO₆ octahedron, uneven bonds, angles 77 to 110°; 4 more O at 3.44 to 3.45 Å]", "H": "2 O at 1.09 and 1.34 Å (177° apart)", "Si1 and Si2": "4 O at 1.58 to 1.64 Å [SiO₄ tetrahedron, angles 106 to 112°]", "O1, O2, O4 and O6": "2 Si at 1.62 to 1.64 Å (142 to 153° apart) and 1 K at 2.97 to 3.07 Å", "O3": "1 H at 1.09 Å, 1 Si at 1.60 Å and 2 K at 2.82 Å", "O5": "1 H at 1.34 Å, 1 Si at 1.58 Å and 2 K at 2.66 and 2.83 Å"}, "shortest_distances_of_other_pairs_Å": {"Si–Si": 3.09, "K–Si": 3.54}, "lowest_mixture_of_other_formulas": [{"formula": "KHSiO3", "space_group": "Cmce", "share_of_atoms": 0.667, "formation_energy_eV_per_atom": -2.34, "structure_is_from": "the Materials Project"}, {"formula": "SiO2", "space_group": "P3_221", "share_of_atoms": 0.333, "formation_energy_eV_per_atom": -3.021, "structure_is_from": "the Materials Project"}], "energy_above_that_mixture_meV_per_atom": -11}, "measured": ["Measured on KHSi2O5 (phase not stated): density 2.417 g/cm³ (288 K).", "Measured on K2Si4O9(H2O) (phase not stated): density 2.417 g/cm³ (orthorhombic)."], "notes_on_the_results": {"notes": ["Through its 4 O, each Si shares corners with 3 Si (Si–O–Si 142 to 153°). That count leaves out K.", "The formation energy is relative to bcc K, H₂ molecules, diamond Si and O₂ molecules.", "Another structure of this formula, one from the Materials Project in space group Pnma, lies 1 meV per atom below the crystal, which counts as a tie, and its volume is about 2% smaller.", "The relaxed crystal is itself among the listed phases, one from the Materials Project, and the Materials Project or the COD lists a sample in its space group.", "No moments survive from a start with parallel spins.", "The band gap is indirect, from a point near k = (0.83, 0.36, −0.25) to Γ. The least direct gap lies at Γ. Here k is in the reciprocal axes of the conventional cell."]}, "run_times": {"relaxation_and_ground_state": ["The learned potential PET-MAD, first guess at the structure, which DFT may not use (36 atoms): 26 s on 4 vCPUs (AMD EPYC).", "r²SCAN single point, 2 runs (36 atoms): 12 s (24 k-points, spin-polarised) and 15 s (84 k-points) on 16 vCPUs (AMD EPYC).", "r²SCAN relaxation (36 atoms, 24 k-points, 6 steps): 13 s on 16 vCPUs (AMD EPYC).", "r²SCAN single point with band energies, 2 runs (36 atoms, 24 k-points): 9 s (bands at 20 k-points) and 21 s (bands at 74 k-points) on 16 vCPUs (AMD EPYC).", "Together these used 20 vCPU-minutes."]}}